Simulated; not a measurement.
{"formula": "CsDyS2", "space_group": "R-3m", "property": "dielectric response", "method": {"name": "r²SCAN perturbation theory for the field, and r²SCAN+rVV10 finite displacements for the vibrations, at 0 K", "program": "our DFT code", "known_error": "In our tests against measurements, in r²SCAN, electronic permittivities of main-group and closed-shell compounds were typically 4% too high (65 crystals), and static ones under 20 were 4% off (85, mostly measured at room temperature), but no tested crystal had 4f in the core without being an oxide."}, "notes": ["The indices and the reflectance, at normal incidence, hold well below the gap and above the vibrations, and the polarisability is by Clausius and Mossotti's relation. A single permittivity is a mean over directions, and the single index and the reflectance follow from the mean electronic permittivity. The principal indices are listed lowest first, and the birefringence is their spread.", "Tensors have x along a and y in the plane of a and b, and a Born tensor is that of the atom at its site's listed position, with a row for each direction of the field.", "The listed frequencies are harmonic, at Γ and transverse, with each degenerate set given once. Stability away from Γ wasn't calculated.", "The remaining notes are on the crystal's structure and ground state.", "Dy is calculated as trivalent, with its 4f electrons held in the core, so their moment and levels are left out. Its PAW file is pslibrary's, regenerated with an added f projector that was set by agreement with VASP.", "The gap in r²SCAN+rVV10 is usually too narrow, but the 4f levels that are left out, above all Pr's and Tb's, can really lie inside a wide gap, and make the real one narrower still."], "values": {"static_permittivity": 11.7, "electronic_permittivity": 4.67, "ionic_permittivity": 6.99, "refractive_index": 2.16, "principal_refractive_indices": [2.069, 2.206, 2.206], "birefringence": 0.137, "reflectance_below_the_gap": 0.135, "electronic_polarisability_Å3_per_formula_unit": 15.0, "static_permittivity_tensor": [[13.1, 0, 0], [0, 13.1, 0], [0, 0, 8.73]], "electronic_permittivity_tensor": [[4.87, 0, 0], [0, 4.87, 0], [0, 0, 4.28]], "born_charges_e": [{"site": "Cs", "mean": 1.45, "tensor": [[1.09, 0, 0], [0, 1.09, 0], [0, 0, 2.15]]}, {"site": "Dy", "mean": 3.54, "tensor": [[4.27, 0, 0], [0, 4.27, 0], [0, 0, 2.07]]}, {"site": "S", "mean": -2.49, "tensor": [[-2.68, 0, 0], [0, -2.68, 0], [0, 0, -2.11]]}], "infrared_active_frequencies_cm-1": [59, 107, 173, 236], "permittivity_that_each_adds": [0.05, 0.77, 5.45, 0.71], "other_optical_frequencies_cm-1": [216, 280], "highest_polar_longitudinal_frequency_cm-1": 293}, "structure": {"cell": {"a": 4.052, "c": 24.061}, "sites": [["Cs", "3a", 0, 0, 0], ["Dy", "3b", 0, 0, 0.5], ["S", "6c", 0, 0, 0.2276]], "relaxed_in": "r²SCAN+rVV10", "starting_structure": "a calculated one from the Materials Project"}, "ground_state": {"method": "r²SCAN+rVV10", "program": "our DFT code", "energy_above_hull_meV_per_atom": 0, "magnetic_order_without_4f_moments": "none"}, "notes_on_the_results": {"notes": ["Of the 6.99 that the ions add to the mean permittivity, 5.45 comes from the vibration at 173 cm⁻¹ (kinetic energy 78% S and 21% Dy), 0.77 from that at 107 cm⁻¹ (63% Cs, 25% Dy and 12% S) and 0.71 from that at 236 cm⁻¹ (70% S and 30% Dy). The polar vibrations' mean frequency, weighted by what each adds and taken over inverse squares, is 163 cm⁻¹. That leaves out those under 107 cm⁻¹, which together add only 0.05.", "The lowest optical vibration's kinetic energy is 62% Cs and 33% Dy, and the highest one's 100% S.", "The structure's symmetry forbids piezoelectricity."]}, "run_times": {"this_property": ["Our DFT code, r²SCAN+rVV10 finite-difference Γ-point phonons with their ground state (4 atoms, 196 k-points): 83 s on 16 vCPUs (Intel Xeon).", "Our DFT code, r²SCAN DFPT permittivity and Born charges with their ground state (4 atoms, 196 k-points, 256-point k-mesh for the field's response in a reduced basis, 672-point k-mesh for the sum of the electric susceptibility): 2.0 min on 4 vCPUs (AMD EPYC).", "Together these used 30 vCPU-minutes."]}}